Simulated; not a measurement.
{"film": "amorphous In–Ga–Zn oxide (In:Ga:Zn = 1:4:1)", "defect": "one H in an oxygen vacancy", "method": "Plane-wave PAW DFT in VASP 6.6.1, with the potentials In_d, Ga_d_GW, Zn, O and H, at 450 eV, in a periodic amorphous cell of about 72 metal atoms, made self-consistent at the one k-point (¼, ¼, ¼). Each run begins with a rough one in PBEsol, which in a charged cell gives a BRMIX warning, as it starts from neutral atoms. Every run is a single point at a structure that r²SCAN relaxed in our DFT code, in a cell that a learned potential had quenched. A defect's structure is a minimum from a search about one site. It needn't be the lowest there, nor its charge the stable one. The cell has one defect for about 100 O, and a uniform background cancels any charge. Its O are matched to the perfect film's by the least movement, which also names any vacant site, and a distance from the defect is from the nearest of that site and its H. r²SCAN and LAK are meta-GGAs, and HSE06 is a screened hybrid. A hyperfine coupling, as ESR or ENDOR sees it, is between the cell's one unpaired electron and a nucleus, with the atoms at rest, scalar relativity and no spin–orbit coupling. It has an isotropic (Fermi contact) part and a dipolar one, and its principal values include both. The core's polarisation is included for O, and left out for the metals. The nuclear g-factors are 5.586 for ¹H, −0.758 for ¹⁷O, 1.231 for ¹¹⁵In, 1.344 for ⁶⁹Ga and 0.350 for ⁶⁷Zn, from PySCF's table. An atom's spin is that within its own sphere, so the atoms' spins add up to less than one, and H's small sphere holds only about 37% of a neutral H atom's. The spread is the share of the atoms over which the spin lies, by the participation ratio of their spins' sizes. The pattern's standard deviation is that in field of all the ESR lines together, resolved splittings included, from the couplings of all the cell's In, Ga and H, taken as those isotopes, over all directions, at a g of 2 and in a much greater field. It isn't one line's width, and where one nucleus gives most of it, ESR may see separate lines. In, Ga and Zn count as bonded to O within 2.65, 2.35 and 2.5 Å, and to H within 2.45, 2.2 and 2.25, and H to O within 1.3.", "film's_making": "The film is modelled by 8 cubic, periodic and stoichiometric cells of 174 atoms, with no surface and no hydrogen of their own. A learned potential cooled each from a melt, at 10 K/ps from 1,900 to 700 K, at no pressure. r²SCAN relaxed the cells to zero pressure, though a cube keeps a shear stress of about 1 GPa, and aged them: it put a vacancy (neutral, and +2) or a proton at each O, or a hydride beside each metal atom, relaxed, undid that and relaxed again, and kept any form that was over 0.04 eV lower with no O–O or metal–metal bond. A wider search can still find lower ones. A sputtered or ALD film isn't made so, and its structure may differ.", "known_errors": "Such a form is almost never the stable one, and many sites have none. Of about 2,100, 99% lay over the mean of the two neighbouring charges in HSE06, and a neutral H atom by 1.7 to 3.2 eV. In eight small radicals in r²SCAN, each element's largest principal values were on average within 3% of those of PySCF with all electrons. In another, whose spin lies in a p orbital of O, r²SCAN's isotropic part there was 50% too large, and HSE06's 4%. At a Zn with spin in its d shell, the core's term that is left out can exceed the isotropic coupling. In six defects' cells in r²SCAN, four k-points moved the largest isotropic coupling by at most 3%, though in three the gap closed, so a larger cell, which wasn't tried, might not hold the electron so. LAK's and HSE06's values are at r²SCAN's structure, and would differ at their own. No second code has repeated a film.", "lab_check": "Against the largest principal values at ten nuclei, of interstitial Zn in ZnSe, H in CaF₂, muonium in MgO and the radicals ZnH, GaO and InO, HSE06's median miss was 5%, with eight within 30%, which passes our bars of 15% and three quarters. r²SCAN's was 5%, and LAK's 6%. But the only Ga and In among them, in GaO and InO, were 46 and 68% too small in HSE06, 30 and 44% in r²SCAN, and 10 and 12% in LAK. We found no measured coupling of a vacancy, or in a film.", "series": "Hyperfine couplings: single H atoms in oxygen vacancies in amorphous In–Ga–Zn oxide (In:Ga:Zn = 1:4:1)", "cell": {"name": "cell 2, site 164", "atoms_with_no_defect": "In12 Ga48 Zn12 O102", "side_Å": 12.82, "film's_density_g/cm³": 5.53}, "charge": "0", "hydrogen_is": "H on metal", "metals_about_the_vacant_site_in_the_perfect_film": "Ga3", "about_this_form": ["This form is a separate and much higher structure, and not the next lower charge's form with one electron fewer."], "electrons": "one more than O²⁻, OH⁻, H⁻ and H₂ need", "spin's_spread": {"r²SCAN": 0.039, "LAK": 0.039, "HSE06": 0.035}, "atom_with_the_most_spin_in_its_sphere": {"r²SCAN": "Ga 13", "LAK": "Ga 13", "HSE06": "Ga 13"}, "nuclei,_which_are_any_H_and_the_atoms_with_the_most_spin_or_contact_density": [{"nucleus": "¹H of atom 173", "neighbours_(and_how_many_O_each_metal_has)": "Ga at 1.70 Å (5 O), Ga at 1.77 Å (5 O); nearest O at 2.20 and 2.30 Å", "spin_in_s,_p_and_d": {"r²SCAN": "0.003 0.000 0.000", "LAK": "0.003 0.000 0.000", "HSE06": "0.002 0.000 0.000"}, "isotropic_coupling_MHz": {"r²SCAN": 13.5, "LAK": 10.7, "HSE06": 8.8}, "principal_values_MHz": {"r²SCAN": [11.7, 12.9, 15.9], "LAK": [8.9, 10.2, 13.1], "HSE06": [7.1, 8.2, 11.3]}}, {"nucleus": "⁶⁹Ga of atom 13", "neighbours": "O at 1.78, 1.84 and 1.95 Å; nearest metal Zn at 2.56 Å", "from_the_defect_Å": 1.5, "in_the_perfect_film": "O at 1.82, 1.83, 1.84 and 1.94 Å; nearest metal Ga at 2.96 Å", "moved_from_there_Å": 0.46, "spin_in_s,_p_and_d": {"r²SCAN": "0.064 0.097 0.019", "LAK": "0.066 0.098 0.018", "HSE06": "0.069 0.105 0.020"}, "isotropic_coupling_MHz": {"r²SCAN": 1214, "LAK": 1237, "HSE06": 1280}, "principal_values_MHz": {"r²SCAN": [1140, 1149, 1352], "LAK": [1160, 1167, 1384], "HSE06": [1203, 1210, 1428]}}, {"nucleus": "⁶⁷Zn of atom 65", "neighbours": "O at 1.92, 1.95 and 2.03 Å; nearest metal Ga at 2.56 Å", "from_the_defect_Å": 2.07, "in_the_perfect_film": "O at 1.91, 1.98, 2.01 and 2.04 Å; nearest metal Ga at 2.84 Å", "moved_from_there_Å": 0.15, "spin_in_s,_p_and_d": {"r²SCAN": "0.056 0.066 0.019", "LAK": "0.058 0.068 0.016", "HSE06": "0.060 0.068 0.017"}, "isotropic_coupling_MHz": {"r²SCAN": 253, "LAK": 250, "HSE06": 259}, "principal_values_MHz": {"r²SCAN": [237, 243, 280], "LAK": [233, 239, 277], "HSE06": [243, 248, 286]}}, {"nucleus": "¹⁷O of atom 144", "neighbours_(and_how_many_O_each_metal_has)": "Ga at 1.78 Å (3 O), Ga at 1.85 Å (4 O); H at 2.20 Å", "from_the_defect_Å": 2.04, "in_the_perfect_film": "Ga at 1.83 Å (4 O), Ga at 1.92 Å (4 O), Ga at 2.15 Å (5 O)", "moved_from_there_Å": 1.26, "spin_in_s,_p_and_d": {"r²SCAN": "0.003 0.089 0.000", "LAK": "0.004 0.092 0.000", "HSE06": "0.003 0.082 0.000"}, "isotropic_coupling_MHz": {"r²SCAN": -26.6, "HSE06": -22.0}, "principal_values_MHz": {"r²SCAN": [-8.0, -8.9, -62.9], "LAK": [-12.5, -13.5, -64.9], "HSE06": [-4.7, -5.5, -55.8]}}, {"nucleus": "¹⁷O of atom 84", "neighbours_(and_how_many_O_each_metal_has)": "Ga at 1.84 Å (4 O), Ga at 1.84 Å (3 O), Ga at 1.95 Å (6 O)", "from_the_defect_Å": 2.94, "in_the_perfect_film": "Ga at 1.84 Å (4 O), Ga at 1.85 Å (4 O), Ga at 1.95 Å (6 O)", "moved_from_there_Å": 0.09, "spin_in_s,_p_and_d": {"r²SCAN": "0.005 0.072 0.000", "LAK": "0.006 0.073 0.000", "HSE06": "0.006 0.068 0.000"}, "isotropic_coupling_MHz": {"r²SCAN": -47.0, "LAK": -50.1, "HSE06": -45.9}, "principal_values_MHz": {"r²SCAN": [-32.1, -32.5, -76.5], "LAK": [-35.8, -36.2, -78.3], "HSE06": [-31.6, -31.9, -74.2]}}, {"nucleus": "¹¹⁵In of atom 3", "neighbours": "O at 2.06, 2.11, 2.15, 2.16 and 2.25 Å; nearest metal Zn at 3.07 Å", "from_the_defect_Å": 4.35, "in_the_perfect_film": "O at 2.06, 2.11, 2.14, 2.18 and 2.25 Å; nearest metal Zn at 2.94 Å", "moved_from_there_Å": 0.08, "spin_in_s,_p_and_d": {"r²SCAN": "0.002 0.001 0.001", "LAK": "0.002 0.001 0.001", "HSE06": "0.002 0.001 0.001"}, "isotropic_coupling_MHz": {"r²SCAN": 61.8, "LAK": 48.4, "HSE06": 46.3}, "principal_values_MHz": {"r²SCAN": [59.3, 60.1, 66.0], "LAK": [45.8, 46.5, 52.7], "HSE06": [43.9, 44.5, 50.4]}}, {"nucleus": "⁶⁹Ga of atom 37", "neighbours": "O at 1.86, 1.88, 1.90, 2.05 and 2.10 Å; nearest metal Zn at 3.08 Å", "from_the_defect_Å": 4.56, "in_the_perfect_film": "O at 1.87, 1.88, 1.91, 2.02 and 2.11 Å; nearest metal Zn at 3.05 Å", "moved_from_there_Å": 0.06, "spin_in_s,_p_and_d": {"r²SCAN": "0.001 0.001 0.001", "LAK": "0.001 0.001 0.001", "HSE06": "0.001 0.001 0.000"}, "isotropic_coupling_MHz": {"r²SCAN": 25.1, "LAK": 21.2, "HSE06": 19.3}, "principal_values_MHz": {"r²SCAN": [24.1, 24.6, 26.6], "LAK": [20.1, 20.6, 22.7], "HSE06": [18.4, 18.9, 20.6]}}], "ESR_pattern's_standard_deviation_mT": {"whole": {"r²SCAN": 49.1, "LAK": 49.9, "HSE06": 51.6}, "without_the_nucleus_that_adds_most": {"r²SCAN": 7.0, "LAK": 5.7, "HSE06": 5.4}}, "run_times": ["r²SCAN single point with spin, and hyperfine couplings, in VASP (174 atoms): 1,706 s on 16 vCPUs (AMD EPYC).", "LAK single point with spin, and hyperfine couplings, in VASP (174 atoms): 1,710 s on 16 vCPUs (Intel Xeon).", "HSE06 single point with spin, and hyperfine couplings, in VASP (174 atoms): 5,445 s on 32 vCPUs (AMD EPYC)."]}